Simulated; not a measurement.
{"formula": "Ag2Cr2RhS6", "space_group": "C2/m", "property": "band gap", "method": {"name": "HSE06, without phonons or spin–orbit coupling", "program": "dft", "known_error": "In our tests HSE06 and r²SCAN disagreed on which magnets are half-metals, as on Co₂MnSi and Co₂FeSi, and we have no test of one spin's gap against measurement."}, "notes": ["HSE06 exaggerates a metal's splitting of the spins, and can make a half-metal of one that really has no such gap, or no moments.", "The calculation keeps the crystal's symmetry, so it could miss a gap that needs orbitals or charges to order, or atoms to pair.", "The remaining notes are on the crystal's structure and ground state.", "r²SCAN can give a metal moments that are too large, or that the real one lacks, and can choose the wrong order."], "caution": "The crystal's structure or ground state is in some doubt; see the notes after the results.", "structure": {"cell": {"a": 6.046, "b": 10.164, "c": 7.361, "beta": 101.45}, "sites": [["Ag", "4g", 0, 0.1587, 0], ["Cr", "4h", 0, 0.3487, 0.5], ["Rh", "2c", 0, 0, 0.5], ["S", "4i", 0.368, 0, 0.6929], ["S", "8j", 0.1239, 0.1685, 0.3249]], "relaxed_in": "r²SCAN", "starting_structure": "a calculated one from the Alexandria database"}, "values": {"band_gap_eV": 0.0, "gap_of_one_spin_eV": 2.55}, "ground_state": {"method": "r²SCAN", "program": "dft", "energy_above_hull_meV_per_atom": 68, "band_gap_eV": 0.0, "magnetic_order": "ferromagnetic", "kind_of_order_is_decided_in_this_method": false}, "notes_on_the_results": {"notes": ["The valence and conduction bands overlap, by at least 0.12 eV.", "It is a half-metal in HSE06: the minority spin has a gap of 2.55 eV, with the Fermi level about 0.2 eV above the gap's lower edge.", "In r²SCAN it is a half-metal too.", "The remaining notes are on the crystal's structure and ground state.", "The magnetic order is undecided, since the lowest states are too close to rank with confidence.", "The ground state's bands, in r²SCAN, touch or overlap only slightly, and that functional can close a real gap."]}, "run_times": {"this_property": ["HSE06 single point with band energies, 2 runs (11 atoms, 63 k-points, bands at 11 k-points, spin-polarised): 6.5 to 6.7 min each on 16 vCPUs (AMD EPYC).", "PBEsol+U single point, 6 runs (11 atoms, 12 k-points, spin-polarised): 11 to 14 s each on 4 vCPUs (AMD EPYC), summing to 72 s.", "PBEsol+U search for the lowest filling of the orbitals (11 atoms, 12 k-points, spin-polarised, light settings): 7 s on 4 vCPUs (AMD EPYC).", "Together these used 3.6 vCPU-hours."]}}